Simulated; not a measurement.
{"formula": "Li3SmDy2S6", "space_group": "C2/m", "property": "band gap", "method": {"name": "HSE06, without phonons or spin–orbit coupling", "program": "our DFT code", "known_error": "In our tests on six semiconductors with 4f electrons in the core, HSE06's gap was narrower than the measured one, mostly an edge of absorption, by 0.35 eV on average and by up to 0.6."}, "notes": ["HSE06's band edges were sought on its k-mesh, at points where the ground state's bands lie at or near their edges, and where its own levels pointed to a narrower gap. So a place that symmetry doesn't fix is usually taken from those bands, and is only rough.", "Real 4f levels can lie within the gap, and absorb light below it.", "Coordinates of k are in the reciprocal axes of the conventional cell.", "The remaining notes are on the crystal's structure and ground state.", "Sm and Dy are calculated as trivalent, with their 4f electrons held in the core, so those moments and levels are left out. Their PAW files are pslibrary's, regenerated with an added f projector that was set by agreement with VASP.", "Sm's empty 4f level may really lie below the conduction band, and narrow the gap."], "values": {"band_gap_eV": 2.79, "gap_type": "indirect", "valence_top_at": "near k = (0, 0.25, 0)", "conduction_bottom_at": "zone-boundary point k = (0, 1, 0)", "least_direct_gap_eV": 3.29, "least_direct_gap_at": "zone-boundary point k = (0.5, 0.5, −0.5)"}, "structure": {"cell": {"a": 6.816, "b": 11.808, "c": 6.585, "beta": 110.15}, "sites": [["Li", "2a", 0, 0, 0], ["Li", "4g", 0, 0.3303, 0], ["Sm", "2d", 0, 0.5, 0.5], ["Dy", "4h", 0, 0.1665, 0.5], ["S", "4i", 0.2445, 0, 0.7514], ["S", "8j", 0.2471, 0.1696, 0.2496]], "relaxed_in": "r²SCAN", "starting_structure": "a calculated one from the Alexandria database"}, "ground_state": {"method": "r²SCAN", "program": "our DFT code", "energy_above_hull_meV_per_atom": 1, "band_gap_eV": 2.27, "magnetic_order_without_4f_moments": "none"}, "run_times": {"this_property": ["Our DFT code, HSE06 single point with band energies (12 atoms, 36 k-points, bands at 4 k-points): 3.9 min on 16 vCPUs (Intel Xeon)."]}}